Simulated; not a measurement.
{"formula": "Mo0.5Ni1.5B", "space_group": "I4/mcm", "property": "random alloy", "of": {"alloy": "(Mo1-xNix)2B", "x": 0.75}, "method": {"name": "r²SCAN on a special quasirandom cell of 48 atoms, at 0 K and without the entropy of mixing", "program": "The DFT code, and icet 4.0 for the arrangement", "known_error": "We have no test on such alloys, and in our tests on eight alloys of two metals, the mixing energy missed the measured or fitted one by 17 meV per atom on average, and by 48 in Cu–Au."}, "notes": ["Neither end member was found to have moments, and the cell was calculated without spin.", "The formation energy is relative to bcc Mo, ferromagnetic fcc Ni and α-rhombohedral B."], "structure": {"cell": {"a": 5.123, "c": 4.384}, "sites": [[{"Mo": 0.25, "Ni": 0.75}, "8h", 0.1698, 0.6698, 0], ["B", "4a", 0, 0, 0.25]], "relaxed_in": "r²SCAN", "starting_structure": "one between the relaxed Mo2B and Ni2B, both begun in the structure of Mo2B, which is a measured one from the Crystallography Open Database"}, "values": {"mixing_energy_meV_per_atom": 110.9, "interaction_parameter_eV_per_shared_site": 0.887, "formation_energy_eV_per_atom": -0.187, "density_g_per_cm3": 8.48, "volume_Å3_per_atom": 9.59, "volume_above_vegards_law_percent": 2.5}, "ground_state": {"method": "r²SCAN", "program": "dft", "energy_above_hull_meV_per_atom": 176}, "notes_on_the_results": {"notes": ["By a learned potential, Mo2B would distort in this structure and gain 10 meV per atom. Its energy and volume leave that out, while the alloy's cell was free to distort, so the mixing energy may be too low, and the departure from Vegard's law may be the distortion's.", "Among measured and predicted phases the hull is of Mo2NiB2 (Immm), Ni3B (Pnma) and Ni2B (I4/mcm), and lies 65 meV per atom below the end members in this structure, from which the mixing energy is taken.", "The mixing energy takes the end members on the cell's own k-points, and would be 111.0 meV per atom with them on their usual meshes. In our tests on small cells of metals, the k-points left errors of up to 4 meV per atom in the mixing energy.", "The structure is the supercell's average, in Mo2B's symmetry, and the atoms lie up to 0.40 Å from its sites. A learned potential took the relaxation's first steps, and DFT finished it."]}, "run_times": {"this_property": ["r²SCAN single point, 11 runs: from 4 s (6 atoms, 8×8×8 k-mesh, light settings) to 12 s (12 atoms, 256 k-points, spin-polarised, light settings) on 4 vCPUs (AMD EPYC), summing to 82 s.", "r²SCAN relaxation (6 atoms, 8×8×8 k-mesh, 5 steps): 7 s on 4 vCPUs (AMD EPYC).", "r²SCAN relaxation (6 atoms, 11×11×11 k-mesh, 4 steps): 6 s on 16 vCPUs (AMD EPYC).", "r²SCAN single point with band energies (6 atoms, 9×9×9 k-mesh, bands at 248 k-points): 8 s on 4 vCPUs (AMD EPYC).", "The learned potential PET-OMat, first guess at the structure, which DFT may not use (6 atoms): 38 s on 4 vCPUs (Intel Xeon).", "r²SCAN single point, 14 runs: from 5 s (6 atoms, 9×9×9 k-mesh, light settings) to 17 s (6 atoms, 9×9×9 k-mesh, spin-polarised, light settings) on 4 vCPUs (AMD EPYC), summing to 2.4 min.", "r²SCAN single point (48 atoms, 6×6×6 k-mesh): 3.0 min on 16 vCPUs (AMD EPYC).", "r²SCAN relaxation, 2 runs (6 atoms): 9 s (7×7×7 k-mesh, 6 steps) and 13 s (9×9×9 k-mesh, 9 steps) on 4 vCPUs (AMD EPYC).", "r²SCAN relaxation (48 atoms, 5×5×5 k-mesh, 6 steps): 3.3 min on 16 vCPUs (AMD EPYC).", "r²SCAN single point with band energies (6 atoms, 864 k-points, bands at 349 k-points): 13 s on 4 vCPUs (AMD EPYC).", "The learned potential PET-MAD, relaxations of the shaken end members, with the choice of their supercell (48 atoms): 32 s on 4 vCPUs (Intel Xeon).", "icet and the learned potential PET-MAD, search for a special quasirandom structure, and its relaxation to start DFT from (48 atoms): 44 s on 4 vCPUs (AMD EPYC).", "Together these used 2.1 vCPU-hours.", "Its runs, timed or not, include those on its pure end members."]}}